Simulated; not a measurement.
{"formula": "Ti4Zn5", "space_group": "I4/mmm", "property": "magnetic moments under pressure", "method": {"name": "r²SCAN, from cells of slightly less and more volume with the shape and atoms relaxed, at 0 K", "program": "dft", "known_error": "In our tests of r²SCAN on three strongly magnetic metals, the net moment's fall with pressure was within 12% of the measured one in two of them, but three times too small in YFe₂, and in 29 crystals whose d ln m/d ln V was 1 or more, another meta-GGA found no magnetic order in half, and typically differed by a factor of two in the rest."}, "caution": "The crystal's structure or ground state is in some doubt; see the notes after the results.", "structure": {"cell": {"a": 8.422, "c": 3.897}, "sites": [["Ti", "8i", 0.3277, 0, 0], ["Zn", "2a", 0, 0, 0], ["Zn", "8h", 0.3351, 0.3351, 0]], "relaxed_in": "r²SCAN", "starting_structure": "a calculated one from the Alexandria database"}, "values": {"log_moment_slope_with_log_volume": 4.04, "hydrostatic_bulk_modulus_GPa": 109}, "ground_state": {"method": "r²SCAN", "program": "dft", "energy_above_hull_meV_per_atom": 86, "magnetic_order": "antiferromagnetic"}, "notes_on_the_results": {"notes": ["With 2% less and more volume (steps of 0.02 in ln V), and the shape and atoms relaxed, in the same magnetic order, the pressure changes by +2.29 and −2.09 GPa, which is a bulk modulus of 109 GPa. Each 1% of volume changes a by 0.34% and c by 0.32%.", "The integral of the spin density's size, which is 0.26 μB per atom, changes by −8.14% when squeezed and by +8.01% when stretched, so d ln m/d ln V is 4.04.", "The remaining notes are on the crystal's structure and ground state.", "Only some starts reach its moments, and DFT often gives such a metal moments that the real one lacks, so this one's may not be real.", "In its magnetic order, a distortion strains the crystal by up to 0.4% and shifts atoms by up to 0.01 Å, which is averaged out in the structure that is given."]}, "run_times": {"this_property": ["r²SCAN relaxation in a fixed cell, 9 runs (18 atoms, 324 k-points, spin-polarised): from 44 s (1 step) to 2.2 min (3 steps) on 16 vCPUs (Intel Xeon), summing to 14 min."]}}